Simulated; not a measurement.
{"formula": "Rh2MnGe", "space_group": "Fm-3m", "property": "Raman spectrum", "method": {"name": "harmonic modes at Γ, from force constants by displacements in r²SCAN", "program": "The DFT code, with our own scripts for the modes and their symmetries", "known_error": "In our tests on 8 metals, half of 23 measured Raman lines were met within 2.1%, but three were 13 to 15% off."}, "notes": ["The lines' areas aren't calculated.", "Scattering by magnons is left out.", "The k-points can move a metal's low modes far: in our tests a denser mesh raised one by half in one metal, and made a large imaginary one real in another.", "The remaining notes are on the crystal's structure and ground state.", "r²SCAN can give a metal moments that are too large, or that the real one lacks, and can choose the wrong order."], "caution": "Some of these results are doubtful; see the notes after them.", "structure": {"cell": {"a": 6.036}, "sites": [["Rh", "8c", 0.25, 0.25, 0.25], ["Mn", "4a", 0, 0, 0], ["Ge", "4b", 0.5, 0.5, 0.5]], "relaxed_in": "r²SCAN", "starting_structure": "a calculated one from the Materials Project"}, "values": {"lines_allowed_by_symmetry": 1, "strongest_line_cm-1": 185, "strongest_line_percent_of_area": null, "strongest_line_efficiency_1e-9_per_cm_per_sr": null, "total_efficiency_1e-9_per_cm_per_sr": null, "lines": [{"frequency_cm-1": 185, "symmetry": "T2g", "kinetic_energy_and_motion": "Rh 100%"}], "optical_modes_by_where_symmetry_allows_them": {"Raman": "T2g", "infrared": "2T1u"}}, "ground_state": {"method": "r²SCAN", "program": "dft", "energy_above_hull_meV_per_atom": 0, "magnetic_order": "ferromagnetic"}, "notes_on_the_results": {"notes": ["In r²SCAN the crystal has no gap, so any laser would be in resonance.", "A separate calculation of its harmonic spectrum, by frozen waves, found no imaginary mode at its own wavevectors."]}, "run_times": {"this_property": ["r²SCAN finite-difference Γ-point phonons with their ground state (4 atoms, 15×15×15 k-mesh, spin-polarised): 78 s on 16 vCPUs (AMD EPYC)."]}}